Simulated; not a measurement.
{"series": "CH3CHNHCH3*, on the clean faces of conductors", "what_changes": "the face", "about": "These values are gathered from the members' own records, and the series may have further members that aren't given here. A pair of members is compared in the methods that have both. The methods disagree on it if two put it in opposite orders, each by more than any stated margin, and it's otherwise too close to tell if one is within that margin. Signs are counted likewise. A percentage is null where the mean size is within the margin. Agreement between methods doesn't show that they're right.", "quantities": [{"quantity": "the energy of 3 CH4(g) + NH3(g) → CH3CHNHCH3* + 3.5 H2(g), in eV", "methods_and_checks": ["Plane-wave PAW DFT. rev-vdW-DF2 made the structures and vibrations, from starts that learned potentials proposed, and r²SCAN+rVV10, optB88-vdW and RPBE are single points on those structures. optB88-vdW is close kin to rev-vdW-DF2, so their agreement shows little, and RPBE has no dispersion, so it binds large fragments too weakly. A star marks what is adsorbed. Each fragment is alone in its cell on a clean face, where a film that grows is crowded and rough. Energies are electronic, with no zero-point energy unless they say so. Against 9 binding energies of H, O and small molecules on Ru, Rh and Ir, derived from measurements, the mean absolute error was 0.33 eV (29% of the mean size) in rev-vdW-DF2, 0.49 (43%) in r²SCAN+rVV10, 0.33 (29%) in optB88-vdW and 0.29 (25%) in RPBE. In rev-vdW-DF2, all of them were too strong. RPBE's error is mostly that of NH₃ and two alkanes, which it binds too weakly or not at all. In rev-vdW-DF2, 7 differences between them of over 0.2 eV (0.61 on average) were 25% off, and 100% had the right sign. So rev-vdW-DF2 missed our pass mark (0.2 eV and 25%, with differences under 50% off and 85% right in sign). Trends between faces are barely tested. No measured case had a halogen, a precursor or a large ligand, or was on Mo or a compound."], "members": [{"member": "CoSi₂(110)", "rev-vdW-DF2": 1.35, "r²SCAN+rVV10": 1.51, "optB88-vdW": 1.28, "RPBE": 2.87}, {"member": "Ir(111)", "rev-vdW-DF2": 1.02, "r²SCAN+rVV10": 1.08, "optB88-vdW": 1.01, "RPBE": 2.71}, {"member": "NiSi(111)", "rev-vdW-DF2": 1.13, "r²SCAN+rVV10": 1.26, "optB88-vdW": 1.09, "RPBE": 2.56}, {"member": "Rh(111)", "rev-vdW-DF2": 1.31, "r²SCAN+rVV10": 1.42, "optB88-vdW": 1.27, "RPBE": 2.98}, {"member": "Ru(0001)", "rev-vdW-DF2": 1.28, "r²SCAN+rVV10": 1.41, "optB88-vdW": 1.32, "RPBE": 3.01}, {"member": "Ru(10-15)", "rev-vdW-DF2": 0.89, "r²SCAN+rVV10": 1.02, "optB88-vdW": 0.86, "RPBE": 2.39}, {"member": "δ-Ni₂Si(100)", "rev-vdW-DF2": 1.62, "r²SCAN+rVV10": 1.77, "optB88-vdW": 1.57, "RPBE": 3.1}], "agreement": {"margin": 0.05, "all methods but RPBE": {"on_each_member's_sign": {"agree": 7, "disagree": 0}, "on_each_pair's_order": {"agree": 18, "disagree": 0, "too_close_to_tell": 3}}, "all methods": {"on_each_member's_sign": {"agree": 7, "disagree": 0}, "on_each_pair's_order": {"agree": 17, "disagree": 3, "too_close_to_tell": 1}}, "r²SCAN+rVV10 against rev-vdW-DF2": {"on_each_member's_sign": {"agree": 7, "disagree": 0}, "on_each_pair's_order": {"agree": 19, "disagree": 0, "too_close_to_tell": 2}, "mean_difference": 0.124, "mean_absolute_difference_as_percent_of_the_mean_size": 10.1, "mean_absolute_difference_in_changes_between_members_as_percent_of_their_mean_size": 12.5}, "optB88-vdW against rev-vdW-DF2": {"on_each_member's_sign": {"agree": 7, "disagree": 0}, "on_each_pair's_order": {"agree": 18, "disagree": 0, "too_close_to_tell": 3}, "mean_difference": -0.0286, "mean_absolute_difference_as_percent_of_the_mean_size": 3.3, "mean_absolute_difference_in_changes_between_members_as_percent_of_their_mean_size": 13.9}, "RPBE against rev-vdW-DF2": {"on_each_member's_sign": {"agree": 7, "disagree": 0}, "on_each_pair's_order": {"agree": 17, "disagree": 2, "too_close_to_tell": 2}, "mean_difference": 1.57, "mean_absolute_difference_as_percent_of_the_mean_size": 128.1, "mean_absolute_difference_in_changes_between_members_as_percent_of_their_mean_size": 49.2}}}]}